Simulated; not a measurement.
{"formula": "Sr2Ni(BO3)2", "space_group": "C2/m", "property": "Bader charges", "method": {"name": "r²SCAN+U (U = 2.4 eV on Ni), with Bader's analysis of the density", "program": "our DFT code", "known_error": "In our tests on over 100 crystals, our DFT code's and VASP's mean charges of an element differed by 0.01 e in the median, and by about 0.3 e at most, in perchlorates, where our DFT code's match a calculation with all the electrons."}, "notes": ["A Bader charge is not an oxidation state: in a salt it's usually smaller, and in an alloy it also counts how the atoms share the space.", "Our own script averages the atoms' charges, and gives any maximum of the density on a bond between two like atoms of a non-metal or metalloid to those atoms.", "The remaining notes are on the crystal's structure and ground state.", "In our tests on oxides of divalent Mn or Ni, the gap in r²SCAN with a U was mostly too narrow, by up to 1.8 eV.", "r²SCAN+U can choose the wrong magnetic order, or give one to a crystal that really has none."], "values": {"mean_charges_e": {"Sr": 1.64, "Ni": 1.39, "B": 2.39, "O": -1.57}, "mean_basin_volumes_Å3": {"Sr": 15.6, "Ni": 8.9, "B": 1.6, "O": 13.5}}, "structure": {"cell": {"a": 9.036, "b": 5.121, "c": 6.069, "beta": 118.04}, "sites": [["Sr", "4i", 0.2084, 0, 0.6859], ["Ni", "2a", 0, 0, 0], ["B", "4i", 0.4388, 0, 0.2348], ["O", "4i", 0.2706, 0, 0.1617], ["O", "8j", 0.0267, 0.2681, 0.271]], "relaxed_in": "r²SCAN+U (U = 2.4 eV on Ni)", "starting_structure": "a calculated one from the Open Quantum Materials Database"}, "ground_state": {"method": "r²SCAN+U", "program": "our DFT code", "energy_above_hull_meV_per_atom": 1, "magnetic_order": "antiferromagnetic"}, "run_times": {"this_property": ["Our DFT code, r²SCAN+U single point with Bader charges (22 atoms, 160 k-points, spin-polarised): 63 s on 16 vCPUs (AMD EPYC)."]}}